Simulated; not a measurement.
{"formula": "Ca2ZnAsP", "space_group": "Cmc2_1", "property": "large polarons", "method": {"name": "r²SCAN, by Fröhlich's model and Feynman's solution of it, from the band masses, the Born charges and the vibrations at Γ", "program": "dft", "known_error": "In our tests on six simple semiconductors and halides, the electrons' coupling lay within 20% of the value that follows from measurements in five (listed by Devreese, arXiv:cond-mat/0004497) and was half of it in CuCl (whose measured phonon we took from memory), and holes, edges of d or f bands and compounds of Pb, Bi or Po weren't tested."}, "notes": ["Spin–orbit coupling is left out. Where an edge is made of the levels of As, other than s levels, it can change that carrier's mass severalfold, and the other values change with the mass.", "Masses are in electron masses, at the polar phonons' energy from each band edge, and α is the Fröhlich coupling. The model leaves out short-range forces, which can trap a carrier whatever its α.", "Here k is in the reciprocal vectors of the cell that is given.", "The remaining notes are on the crystal's structure and ground state.", "The gap in r²SCAN is typically 20 to 30% too narrow, by our tests."], "caution": "Some of these results are doubtful; see the notes after them.", "values": {"electron_frohlich_coupling": 0.758, "electron_polaron_binding_meV": 25, "electron_polaron_mass_m_e": 0.43, "hole_frohlich_coupling": 0.73, "hole_polaron_binding_meV": 24, "hole_polaron_mass_m_e": 0.42, "mean_longitudinal_polar_phonon_meV": 33}, "structure": {"cell": {"a": 4.141, "b": 15.839, "c": 6.933}, "sites": [["Ca", "4a", 0, 0.0289, 0], ["Ca", "4a", 0, 0.1999, 0.3196], ["Zn", "4a", 0, 0.4071, 0.1498], ["As", "4a", 0, 0.1711, 0.7435], ["P", "4a", 0, 0.4391, 0.7925]], "relaxed_in": "r²SCAN", "starting_structure": "a calculated one from the Open Quantum Materials Database"}, "ground_state": {"method": "r²SCAN", "program": "dft", "energy_above_hull_meV_per_atom": 5, "magnetic_order": "none"}, "notes_on_the_results": {"notes": ["ε∞ is 8.80 and ε₀ is 16.6, and 1/ε∞ − 1/ε₀, as a mean over directions, is 0.0532. The longitudinal polar modes that screen most lie between 25 and 39 meV.", "Electrons, at the zone-boundary point k = (0, 1, 0): the conductivity mass is 0.36, and α uses ⟨√m⟩² = 0.46. Summed over the polar modes, α is 0.76, and with a mean phonon of 33 meV the length √(ħ/2mω) is 15.8 Å. The polaron is bound by 25.1 meV, and its mass is 0.43. With the band's anisotropy, the coupling is taken to add to the polaron's mass as α = 0.96 would in a round band. By direction and band, the masses run from about 0.16 to 1.2 or more, so one mass stands for them only roughly.", "Holes, at Γ: the conductivity mass is 0.36, and α uses ⟨√m⟩² = 0.43. Summed over the polar modes, α is 0.73, and with a mean phonon of 33 meV the length √(ħ/2mω) is 16.4 Å. The polaron is bound by 24.2 meV, and its mass is 0.42. With the band's anisotropy, the coupling is taken to add to the polaron's mass as α = 0.92 would in a round band. By direction and band, the masses run from about 0.15 to 1.0 or more, so one mass stands for them only roughly.", "With so narrow a calculated gap, ε∞ and a light band's mass can be far off, and the polarons' values with them."]}, "run_times": {"this_property": ["r²SCAN DFPT Γ-point phonons, permittivity and Born charges with their ground state (10 atoms, 135 k-points, further k-points of its own for the field's response): 50 s on 16 vCPUs (AMD EPYC).", "r²SCAN single point with band energies, 2 runs (10 atoms, 48 k-points, bands at 56 k-points): 18 s each on 4 vCPUs (AMD EPYC).", "Together these used 16 vCPU-minutes."]}}